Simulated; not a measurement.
{"formula": "Hg2ZnS3", "space_group": "Cmc2_1", "property": "point defect", "of": {"defect": "interstitial H"}, "method": {"name": "DD-RSH-CAM supercell at one k-point, with the atoms held where r²SCAN left them after a search in PBEsol, and corrected for its size", "program": "VASP 6.6.1, with our DFT code for the band gap and the permittivities, and pydefect 0.10.1 for the correction", "known_error": "Hydrogen's levels were 0.13 eV from measured ones on average in eight semiconductors."}, "notes": ["Charges from +1 to −1 were calculated, in a supercell of 48 atoms whose images lie 9.7 Å apart. There, at one mean-value k-point, away from Γ, VASP relaxed twelve defect structures with PBEsol, and then, with r²SCAN, the best at each charge that the defect held. A relaxation stops, often at its first step in the second functional, once it is predicted to gain under 4 meV more in the first or 8 meV in the second, and that gain is counted. One that runs out of steps may have up to 50 meV left. The size correction (after Kumagai and Oba) uses a static permittivity of 15.1 to 16.4 by axis.", "Only its likeliest places were calculated, so a lower one may have been missed. Only the nearest neighbours are listed, so longer bonds may be left out.", "A shallow level's depth isn't the hybrid's own, since the model takes its mass and permittivity from the study in r²SCAN."], "caution": "Some of these results are doubtful; see the notes after them.", "structure": {"cell": {"a": 12.163, "b": 7.035, "c": 6.626}, "sites": [["Hg", "8b", 0.1621, 0.1712, 0], ["Zn", "4a", 0, 0.3397, 0.4985], ["S", "4a", 0, 0.3579, 0.8524], ["S", "8b", 0.1558, 0.1774, 0.3876]], "relaxed_in": "r²SCAN", "starting_structure": "a calculated one from the Alexandria database"}, "values": {"host_band_gap_eV": 1.59, "stable_charges": [1, 0], "transition_levels": [{"charges": "+1/0", "above_valence_band_eV": 1.59, "below_conduction_band_eV": 0.0, "kind": "shallow donor"}]}, "ground_state": {"method": "r²SCAN", "program": "our DFT code", "energy_above_hull_meV_per_atom": 27, "magnetic_order": "none"}, "notes_on_the_results": {"notes": ["VASP then ran DD-RSH-CAM on two of the defect's structures and on the perfect cell, with the atoms held. Those are the states that were stable in r²SCAN or might become so, and the hybrid hasn't tested any other charge. The valence-band top is the perfect cell's highest level, moved by r²SCAN's step from its k-point to the true top, and the gap of 1.6 eV is DD-RSH-CAM's by our DFT code. These values leave out spin–orbit coupling, which narrows the ground state's gap by 0.02 eV. DD-RSH-CAM's share of exact exchange falls from 100% at short range to 13% at long range, which is the inverse of the crystal's electronic permittivity, and is half way between at 0.4 Å.", "As the Fermi level rises through the gap, the defect's charge goes from +1 to 0. (+1/0) is shallow: no deeper state of its electron was found, and a hydrogen-like model with a calculated band mass of 0.11 free-electron masses binds it by under 0.01 eV. No negative state was found to be stable in the gap.", "Counting from the valence-band top, the study from r²SCAN's energies, in HSE06's gap of 1.3 eV, has (+1/0) shallow, under 0.01 eV from the conduction-band bottom by a hydrogen-like model.", "At a charge of +1, it has 1 S at 1.36 Å, and one Hg atom has moved 0.8 Å away from it.", "In DD-RSH-CAM some of the charge is in a band at a charge of 0, so that state is left out.", "These further numbers aren't settled. A state at a charge of 0 isn't counted, since some of the charge is in a band. If it is counted, then by DD-RSH-CAM's own states, at +1 and 0, (+1/0) lies 0.82 eV inside the conduction band. The energy of so spread an electron depends on the cell. At its one k-point, the perfect crystal's lowest empty level lies 1.12 eV above the conduction-band bottom, and the electron gains up to 0.23 eV by exchange with itself.", "The remaining notes are on the crystal's structure and ground state.", "Without spin–orbit coupling, a narrow gap in r²SCAN of a compound of Sb, Te, Hg or Tl can be too wide as well as too narrow."]}, "run_times": {"this_property": ["Our DFT code, r²SCAN DFPT permittivity and Born charges with their ground state (12 atoms, 126 k-points, further k-points of its own for the field's response): 79 s on 16 vCPUs (AMD EPYC).", "Our DFT code, RPA@r²SCAN dielectric matrix at one q-point with its ground state (12 atoms, 4 k-points, 1,182 empty bands, 150 eV screening cutoff): 38 s on 16 vCPUs (AMD EPYC).", "Our DFT code, DD-RSH-CAM single point (12 atoms, 64 k-points): 2.0 min on 16 vCPUs (AMD EPYC).", "Our DFT code, r²SCAN single point (12 atoms, 36 k-points): 11 s on 4 vCPUs (AMD EPYC).", "Our DFT code, HSE06 single point (12 atoms, 64 k-points): 1.7 min on 16 vCPUs (AMD EPYC).", "Our DFT code, r²SCAN single point with band energies (12 atoms, 64 k-points, bands at 4 k-points): 15 s on 4 vCPUs (AMD EPYC).", "Our DFT code, r²SCAN DFPT Γ-point phonons, permittivity and Born charges with their ground state (12 atoms, 126 k-points, further k-points of its own for the field's response): 1.8 min on 16 vCPUs (AMD EPYC).", "pydefect, finite-size charge corrections, 14 runs: 1 to 3 s each on 4 vCPUs, summing to 31 s.", "Its runs, timed or not, include those on the perfect crystal, and the semilocal search for the defect's structures."]}}